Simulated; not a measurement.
{"formula": "Nb2IrPd2", "space_group": "Immm", "property": "Bader charges", "method": {"name": "r²SCAN, with Bader's analysis of the density", "program": "our DFT code", "known_error": "In our tests on over 100 crystals, our DFT code's and VASP's mean charges of an element differed by 0.01 e in the median, and by about 0.3 e at most, in perchlorates, where our DFT code's match a calculation with all the electrons."}, "notes": ["A Bader charge is not an oxidation state: in a salt it's usually smaller, and in an alloy it also counts how the atoms share the space.", "Our own script averages the atoms' charges, and gives any maximum of the density on a bond between two like atoms of a non-metal or metalloid to those atoms.", "Electrons between the atoms, as in an electride, count as an atom's unless the density has a maximum there.", "The values leave out spin–orbit coupling."], "values": {"mean_charges_e": {"Nb": 1.25, "Ir": -1.31, "Pd": -0.6}, "mean_basin_volumes_Å3": {"Nb": 13.1, "Ir": 19.7, "Pd": 16.4}}, "structure": {"cell": {"a": 2.82, "b": 3.87, "c": 14.401}, "sites": [["Nb", "4i", 0, 0, 0.3969], ["Ir", "2a", 0, 0, 0], ["Pd", "4i", 0, 0, 0.2001]], "relaxed_in": "r²SCAN", "starting_structure": "a calculated one from the Alexandria database"}, "ground_state": {"method": "r²SCAN", "program": "our DFT code", "energy_above_hull_meV_per_atom": 39, "magnetic_order": "none"}, "run_times": {"this_property": ["Our DFT code, r²SCAN single point with Bader charges (5 atoms, 1,280 k-points): 21 s on 4 vCPUs (AMD EPYC)."]}}